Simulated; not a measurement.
{"formula": "TlSrTeI", "space_group": "R3m", "property": "orbital make-up of the electronic states", "method": {"name": "r²SCAN+rVV10, with Löwdin's projections of the states", "program": "our DFT code", "known_error": "In our tests on 61 crystals, our DFT code and VASP agreed within 0.05 eV on a centre and 1 point on a share nine times in ten, but another choice of orbitals often changes a share by 10 to 60% of itself, and typically moves a centre by 0.1 eV, or by 0.3 for an early metal's d and 0.7 for a metal's p."}, "notes": ["Our DFT code projects the states on free atoms' orbitals, made orthogonal by Löwdin's method, and our own script averages over energy, so counts and shares are approximate.", "A shell's centre is the mean energy of the middle 80% of its filled states, over all its element's atoms, and its marks are the means around their 10% and 90% points. Its count includes its share of the bonds, so a formally empty shell has one too.", "Energies are from the valence-band top, and states are counted down to −17 eV. A shell may have gaps between its marks, so its centre is a mean and needn't be a level. Weight in a distant band can pull a mark far out, and the centre too.", "The shares of the highest filled and the lowest empty state are means over any states that are degenerate with them. Those within 0.3 eV can differ, since a flatter band nearby can outweigh that state.", "The rest of the states lies in shells that aren't named, such as most elements' outer s, or in no orbital, as between the atoms. Most metals' empty p shells aren't projected on, so their neighbours' counts and shares take in part of that weight.", "The empty d shell of Sr is projected on for the shares, and not for the counts.", "The d shell of Sr is wide enough to take in part of the neighbours' states, so its weight in the filled states can be too high.", "These states are calculated without spin–orbit coupling, which would split I 5p, Te 5p and Tl 6p.", "The remaining notes are on the crystal's structure and ground state.", "Without spin–orbit coupling, the gap in r²SCAN+rVV10 of a halide of Tl or Pb is typically about 10% too narrow.", "With spin–orbit coupling a gap in r²SCAN+rVV10 is usually too narrow, so it needn't be nearer the real one than the gap without."], "values": {"filled_shells": {"Tl 6s": {"electrons_per_atom": 1.9, "centre_eV": -4.45, "lower_mark_eV": -5.3, "upper_mark_eV": -0.7}, "Tl 6p": {"electrons_per_atom": 1.1, "centre_eV": null, "lower_mark_eV": null, "upper_mark_eV": -0.7}, "Te 5s": {"electrons_per_atom": 1.8, "centre_eV": -9.83, "lower_mark_eV": -10.7, "upper_mark_eV": -8.8}, "Te 5p": {"electrons_per_atom": 4.9, "centre_eV": -1.19, "lower_mark_eV": -3.3, "upper_mark_eV": -0.5}, "I 5p": {"electrons_per_atom": 5.6, "centre_eV": -2.56, "lower_mark_eV": -3.1, "upper_mark_eV": -1.7}}, "shares_within_0.3_eV_of_the_valence_band_top_percent": {"Te 5p": 54, "Tl 6s": 16, "I 5p": 12, "Sr 4d": 10, "Tl 6p": 4, "Te 5s": 1, "the rest": 2}, "shares_within_0.3_eV_of_the_conduction_band_bottom_percent": {"Tl 6p": 57, "Sr 4d": 15, "Te 5p": 11, "Te 5s": 3, "I 5p": 1, "the rest": 11}, "shares_of_the_highest_filled_state_percent": {"Te 5p": 52, "I 5p": 19, "Tl 6s": 19, "Sr 4d": 4, "Te 5s": 2, "Tl 6p": 1, "the rest": 3}, "shares_of_the_lowest_empty_state_percent": {"Tl 6p": 46, "Sr 4d": 22, "Te 5p": 16, "Te 5s": 5, "the rest": 10}}, "structure": {"cell": {"a": 4.687, "c": 25.457}, "sites": [["Tl", "3a", 0, 0, 0], ["Sr", "3a", 0, 0, 0.1876], ["Te", "3a", 0, 0, 0.5926], ["I", "3a", 0, 0, 0.7769]], "relaxed_in": "r²SCAN+rVV10", "starting_structure": "a calculated one from the Alexandria database"}, "ground_state": {"method": "r²SCAN+rVV10", "program": "our DFT code", "energy_above_hull_meV_per_atom": 33, "magnetic_order": "none"}, "notes_on_the_results": {"notes": ["Part of Tl 6p lies far down, among the s bands, which pull its lower mark down to −10.3 eV, and can pull its centre too, which comes out at −2.86 eV, so neither is given as a value."]}, "run_times": {"this_property": ["Our DFT code, r²SCAN+rVV10 single point with density of states, 2 runs (4 atoms, 6×6×6 k-mesh, 14×14×14 k-mesh for the density of states): 24 to 40 s each on 16 vCPUs (Intel Xeon).", "Of these, the runs added for the analysis of the shells (methods run: r²SCAN+rVV10) used 6.4 vCPU-minutes.", "Of these, the runs added for the analysis of the band edges (methods run: r²SCAN+rVV10) used 11 vCPU-minutes.", "A calculation may also rest on runs that weren't added for it."]}}